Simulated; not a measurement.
{"formula": "CaSe", "space_group": "Fm-3m", "property": "the optical frequencies, with the atoms that move in each", "method": {"name": "lattice dynamics at Γ, starting from the crystal as relaxed in r²SCANh", "program": "our DFT code", "run_in": "r²SCANh", "as_run": ["Our DFT code calculated the vibrations at Γ by perturbation theory in r²SCANh, for the relaxed crystal."], "in_general": "The harmonic frequencies at the zone centre of the primitive cell are calculated in the ground state's own method and magnetic order, for a metal or an insulator. They leave out the longitudinal shift, anharmonicity and the rest of the zone, so they can't show that a crystal is stable. Against 15 or more crystals' measurements, r²SCAN's and HSE06's highest frequency was typically 2 or 3% off, more if soft. Our DFT code gives the force constants, or VASP the forces on displaced atoms, from which our own scripts take them. The scripts impose the crystal's symmetry and the acoustic sum rule, and find the modes."}, "notes": ["Our DFT code calculated the vibrations at Γ by perturbation theory in r²SCANh, for the relaxed crystal."], "values": {"lowest_optical_vibration_at_Γ_in_cm⁻¹": 181, "highest_vibration_at_Γ_without_the_longitudinal_shift_in_cm⁻¹": 181}, "structure": {"cell": {"a": 5.935}, "sites": [["Ca", "4a", 0, 0, 0], ["Se", "4b", 0.5, 0.5, 0.5]], "relaxed_in": "r²SCANh", "starting_structure": "a measured one from the Crystallography Open Database"}, "notes_on_the_results": {"notes": ["Optical vibrations at Γ in cm⁻¹: 181 (×3). Its kinetic energy is 66% Ca and 34% Se. In a polar crystal these are the transverse frequencies.", "Each element's frequency in cm⁻¹, if one of its atoms moved in every primitive cell, all in step, with the other atoms held, as a root mean square over sites and directions: Ca 147 and Se 105. The root mean square of all the frequencies at Γ, with the three acoustic ones as zero, is 128 cm⁻¹."]}, "run_times": {"this_calculation": ["Our DFT code, r²SCANh DFPT Γ-point phonons with their ground state (2 atoms, 6×6×6 k-mesh): 19 s on 16 vCPUs (Intel Xeon)."]}}